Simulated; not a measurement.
{"formula": "MgCuBi", "space_group": "F-43m", "property": "optical response and colour of a metal", "method": {"name": "r²SCAN", "program": "dft", "known_error": "In our tests on 21 metals, its reflectance near 633 nm missed the measured one by 4 percentage points in the median, but by 19 to 28 in copper, TiN and AuAl₂, and in an earlier test by 38 in VN."}, "notes": ["The spectrum is that of independent particles, without local fields or spin–orbit coupling. The free electrons' damping isn't calculated, but taken as 0.1 eV. The transitions between bands are smeared by 0.1 eV, and their lifetimes, which would smooth peaks and dips, are left out.", "A reflectance is a flat surface's at normal incidence, and the colour is that of its mirror reflection in daylight. They and ε are means over polarisations. The film is free-standing and has that mean ε, and the sunlight is AM1.5G. The sphere is far smaller than the wavelength, and a value for a range is a mean over photon energy. The dip is the lowest clear local minimum from 390 to 750 nm, and its place is only rough.", "r²SCAN puts the filled d bands of Cu too high, so any transitions from them begin too low, in a true metal by some tenths of an eV.", "The lowest plasmon is taken as the first energy at which ε₁ rises through zero with an ε₂ under 2, or under 5 if that zero is sharp. The strongest peak of energy loss can lie far higher. Over 8 eV ε₁ often grazes zero, so the plasmon can be many eV wide, and another zero could have counted. Its energy hasn't been tested against measurement."], "values": {"unscreened_plasma_energy_of_free_electrons_eV": 3.31, "lowest_plasmon_eV": 13.58, "interband_onset_eV": null, "reflectance_percent": {"450 nm": 62, "550 nm": 50, "633 nm": 44, "650 nm": 45}, "permittivity_at_633_nm": {"ε1": 12, "ε2": 15}, "dip_in_reflectance": {"wavelength_nm": 620, "reflectance_percent": 44}, "interband_ε2": {"0.5 eV": 0.37, "0.75 eV": 3.6, "1 eV": 9.5, "1.25 eV": 16, "1.5 eV": 20, "2 eV": 14, "3 eV": 27, "5 eV": 7.3}, "colour_CIELAB": {"L*": 75, "a*": 0, "b*": -12, "C*": 12}, "sunlight_absorbed_by_an_opaque_piece_percent": 50, "daylight_through_a_10_nm_film_percent": 21, "absorption_of_a_small_sphere_in_water_um2_per_um3": {"400 to 700 nm": 6.6, "700 to 1350 nm": 3.4}, "mean_interband_ε2_from_800_to_2500_nm": 10}, "structure": {"cell": {"a": 6.36}, "sites": [["Mg", "4a", 0, 0, 0], ["Cu", "4c", 0.25, 0.25, 0.25], ["Bi", "4b", 0.5, 0.5, 0.5]], "relaxed_in": "r²SCAN", "starting_structure": "a calculated one from the Materials Project"}, "ground_state": {"method": "r²SCAN", "program": "dft", "energy_above_hull_meV_per_atom": 29, "magnetic_order": "none"}, "notes_on_the_results": {"notes": ["The mean ε₁ first rises through zero at 0.64 eV, but with an ε₂ of 5.3 that is too damped to count as a plasmon. The lowest zero that is sharp, or has little loss, is the plasmon at 13.58 eV.", "Up to 8 eV, the mean ε₂ of the transitions between bands has local peaks of 21 at 1.4 eV and 46 at 2.8 eV. It is already over 1 at 0.3 eV, the lowest energy that is looked at, so no onset is given. But it falls under 1 higher up. Counting only energies below 5 eV, it stays there longest from 0.40 eV, and that stretch ends at 0.62 eV. A clear window, in which it stays under 1 just above the plasmon, is looked for only where the plasmon lies under 5 eV.", "Between 0.5 and 5 eV, a small sphere of it in water absorbs with its most prominent peak at 0.61 eV, where its cross-section for each volume is 12 μm² per μm³ and ε is −3.0 + 5.5i. By 5 eV that cross-section has risen further, to 69. The sphere's plasmon needs ε₁ near −3.5 and a small ε₂."]}, "run_times": {"this_property": ["r²SCAN single point with independent-particle optics (3 atoms, 1,024 k-points, 20 empty bands): 48 s on 4 vCPUs (AMD EPYC)."]}}